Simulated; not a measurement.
{"formula": "Mg2ZrAl", "space_group": "P4/mmm", "property": "relaxed structure and formation energy", "method": {"name": "r²SCAN", "program": "dft", "known_error": "On alloys and other crystals with few anions or none in our tests, it missed measured formation enthalpies by 0.05 eV per atom and volumes by 1.5% on average. Its competing phases and elements may have used any of our builds. Put on one zero, their energies agreed within 0.13 meV per atom in nine of ten, but about one magnetic run in fifty ended in another state."}, "notes": ["A learned potential took the relaxation's first steps, and DFT finished it. No distortion of lower symmetry was looked for, except any that an order of spins or orbitals brings, so the crystal may be unstable against one.", "The hull is built from a list of measured and predicted phases of these elements, in the same method. Most of those were relaxed by a learned potential and then loosely by DFT, which in a few left the potential's cell as it was.", "In our tests the cohesive energies of 22 transition metals missed by 0.4 eV per atom on average, and a compound carries its elements' errors in proportion.", "The states at the Fermi level are averaged over about 0.1 eV.", "The formation energy is relative to hcp Mg, ω-Zr (lower in r²SCAN than its usual form) and fcc Al.", "Our list of phases has no other structure of this formula, so none was compared."], "structure": {"cell": {"a": 4.2, "c": 4.523}, "sites": [["Mg", "2e", 0, 0.5, 0.5], ["Zr", "1a", 0, 0, 0], ["Al", "1c", 0.5, 0.5, 0]], "relaxed_in": "r²SCAN", "before_relaxation": {"source": "a calculated one from the Alexandria database", "space_group": "P4/mmm", "cell": {"a": 4.211, "c": 4.534}, "sites": [["Mg", "2e", 0, 0.5, 0.5], ["Zr", "1a", 0, 0, 0], ["Al", "1c", 0.5, 0.5, 0]]}}, "values": {"formation_energy_eV_per_atom": -0.217, "energy_above_hull_meV_per_atom": 53, "cohesive_energy_eV_per_atom": 3.39, "band_gap_eV": 0.0, "states_at_fermi_level_per_eV_per_atom": 0.4, "unenhanced_sommerfeld_coefficient_mJ_per_K2_per_mol_of_atoms": 0.95, "density_g_per_cm3": 3.47, "volume_Å3_per_atom": 19.95, "magnetic_order": "none", "dimensions_of_bonding": 3, "is_polar": false, "nearest_neighbours_Å": {"Mg–Mg": 2.97, "Zr–Al": 2.97}, "neighbours": {"Mg": "4 Mg at 2.97 Å, 4 Zr at 3.09 Å and 4 Al at 3.09 Å [cuboctahedron]", "Zr": "4 Al at 2.97 Å and 8 Mg at 3.09 Å [cuboctahedron]", "Al": "4 Zr at 2.97 Å and 8 Mg at 3.09 Å [cuboctahedron]"}, "lowest_mixture_of_other_formulas": [{"formula": "Mg", "share_of_atoms": 0.5}, {"formula": "Zr6Al7", "space_group": "R-3m", "share_of_atoms": 0.325, "formation_energy_eV_per_atom": -0.558, "structure_is_by_analogy": true}, {"formula": "Zr4Al3", "space_group": "P6/mmm", "share_of_atoms": 0.175, "formation_energy_eV_per_atom": -0.512, "structure_is_from": "the Materials Project"}], "energy_above_that_mixture_meV_per_atom": 53}, "notes_on_the_results": {"notes": ["No lower state came from starting with parallel or opposed spins."]}, "run_times": {"relaxation_and_ground_state": ["The learned potential PET-MAD, first guess at the structure, which DFT may not use (4 atoms): 15 s on 4 vCPUs (AMD EPYC).", "r²SCAN single point, 10 runs: from 4 s (4 atoms, 392 k-points, light settings) to 9 s (8 atoms, 216 k-points, spin-polarised, light settings) on 4 vCPUs (AMD EPYC), summing to 69 s.", "r²SCAN relaxation (4 atoms, 490 k-points, 5 steps): 8 s on 4 vCPUs (AMD EPYC).", "r²SCAN relaxation (4 atoms, 2,560 k-points, 4 steps): 8 s on 16 vCPUs (AMD EPYC).", "r²SCAN single point with band energies (4 atoms, 588 k-points, bands at 249 k-points): 9 s on 4 vCPUs (AMD EPYC).", "Together these used 8.9 vCPU-minutes."]}}